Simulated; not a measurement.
{"formula": "HfZrPdAu", "space_group": "P4mm", "property": "relaxed structure and formation energy", "method": {"name": "r²SCAN", "program": "our DFT code", "known_error": "On alloys and other crystals with few anions or none in our tests, it missed measured formation enthalpies by 0.05 eV per atom and volumes by 1.5% on average. Its competing phases and elements may have used any of our builds. Put on one zero, their energies agreed within 0.13 meV per atom in nine of ten, but about one magnetic run in fifty ended in another state."}, "notes": ["A learned potential took the relaxation's first steps, and DFT finished it. No distortion of lower symmetry was looked for, except any that an order of spins or orbitals brings, so the crystal may be unstable against one.", "The values with spin–orbit coupling rest on a further run, with no atom moved. All the others leave it out. In our tests on six compounds, our DFT code and VASP differed by 0.01 eV per atom on average in the coupling's effect on the formation energy.", "The hull is built from a list of measured and predicted phases of these elements, in the same method. Most of those were relaxed by a learned potential and then loosely by DFT, which in a few left the potential's cell as it was.", "In our tests the cohesive energies of 22 transition metals missed by 0.4 eV per atom on average, and a compound carries its elements' errors in proportion.", "The states at the Fermi level are averaged over about 0.1 eV.", "Our list of phases has no other structure of this formula, so none was compared."], "structure": {"cell": {"a": 3.446, "c": 6.398}, "sites": [["Hf", "1a", 0, 0, 0], ["Zr", "1b", 0.5, 0.5, 0.3063], ["Pd", "1b", 0.5, 0.5, 0.7898], ["Au", "1a", 0, 0, 0.5396]], "relaxed_in": "r²SCAN", "before_relaxation": {"source": "a calculated one from the Alexandria database", "space_group": "P4mm", "cell": {"a": 3.463, "c": 6.436}, "sites": [["Hf", "1a", 0, 0, 0], ["Zr", "1b", 0.5, 0.5, 0.3029], ["Pd", "1b", 0.5, 0.5, 0.7911], ["Au", "1a", 0, 0, 0.5379]]}}, "values": {"formation_energy_eV_per_atom": -0.634, "energy_above_hull_meV_per_atom": 12, "cohesive_energy_eV_per_atom": 5.53, "band_gap_eV": 0.0, "states_at_fermi_level_per_eV_per_atom": 0.49, "unenhanced_sommerfeld_coefficient_mJ_per_K2_per_mol_of_atoms": 1.16, "density_g_per_cm3": 12.52, "volume_Å3_per_atom": 19.0, "magnetic_order": "none", "formation_energy_with_spin_orbit_eV_per_atom": -0.645, "band_gap_with_spin_orbit_eV": 0.0, "states_at_fermi_level_with_spin_orbit_per_eV_per_atom": 0.48, "dimensions_of_bonding": 3, "is_polar": true, "nearest_neighbours_Å": {"Hf–Pd": 2.78, "Zr–Au": 2.86}, "neighbours": {"Hf": "4 Pd at 2.78 Å, 2 Au at 2.95 and 3.45 Å, 4 Zr at 3.13 Å and 4 Hf at 3.45 Å", "Zr": "4 Au at 2.86 Å, 2 Pd at 3.09 and 3.30 Å, 4 Hf at 3.13 Å and 4 Zr at 3.45 Å", "Pd": "4 Hf at 2.78 Å, 4 Au at 2.92 Å and 2 Zr at 3.09 and 3.30 Å", "Au": "4 Zr at 2.86 Å, 4 Pd at 2.92 Å, 2 Hf at 2.95 and 3.45 Å and 4 Au at 3.45 Å"}, "shortest_distances_of_other_pairs_Å": {"Pd–Pd": 3.45}, "lowest_mixture_of_other_formulas": [{"formula": "HfPdAu", "space_group": "I4mm", "share_of_atoms": 0.375, "formation_energy_eV_per_atom": -0.807, "structure_is_from": "OQMD"}, {"formula": "HfZrAu", "space_group": "I4mm", "share_of_atoms": 0.375, "formation_energy_eV_per_atom": -0.462, "structure_is_from": "OQMD"}, {"formula": "ZrPd", "space_group": "Cmcm", "share_of_atoms": 0.25, "formation_energy_eV_per_atom": -0.68, "structure_is_from": "the Materials Project"}], "energy_above_that_mixture_meV_per_atom": 12}, "notes_on_the_results": {"notes": ["The formation energy is relative to hcp Hf, ω-Zr (lower in r²SCAN than its usual form), fcc Pd (ferromagnetic in r²SCAN, unlike the real metal; the moments lower that metal by about 10 meV per Pd atom) and fcc Au.", "No lower state came from starting with parallel or opposed spins."]}, "run_times": {"relaxation_and_ground_state": ["The learned potential PET-MAD, first guess at the structure, which DFT may not use (4 atoms): 14 s on 4 vCPUs (AMD EPYC).", "Our DFT code, r²SCAN single point, 11 runs: from 7 s (4 atoms, 400 k-points, light settings) to 29 s (8 atoms, 250 k-points, spin-polarised, light settings) on 4 vCPUs (AMD EPYC), summing to 2.6 min.", "Our DFT code, r²SCAN relaxation (4 atoms, 486 k-points, 5 steps): 14 s on 4 vCPUs (AMD EPYC).", "Our DFT code, r²SCAN relaxation (4 atoms, 2,744 k-points, 6 steps): 19 s on 16 vCPUs (AMD EPYC).", "Our DFT code, r²SCAN single point with band energies (4 atoms, 576 k-points, bands at 270 k-points): 20 s on 4 vCPUs (AMD EPYC).", "Our DFT code, r²SCAN single point with density of states (4 atoms, 1,728 k-points): 21 s on 4 vCPUs (AMD EPYC).", "Our DFT code, r²SCAN+SOC single point with density of states (4 atoms, 1,728 k-points): 16 s on 16 vCPUs (AMD EPYC).", "Together these used 24 vCPU-minutes."]}}